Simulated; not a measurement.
{"formula": "BaZnF4", "space_group": "Pnma", "property": "band gap under pressure", "method": {"name": "r²SCAN, from cells of slightly less and more volume with the shape and atoms relaxed, at 0 K", "program": "dft", "known_error": "In our tests of r²SCAN on nine mostly stiff crystals without moments, the gap's dE/d ln V was on average 1.0 eV from the measured one and its dE/dP 7 meV per GPa, though a soft crystal's error per GPa can be many times that."}, "notes": ["The remaining notes are on the crystal's structure and ground state.", "The gap of a halide in r²SCAN is typically 25 to 35% too narrow, by our tests."], "caution": "The crystal's structure or ground state is in some doubt; see the notes after the results.", "structure": {"cell": {"a": 5.762, "b": 4.24, "c": 14.495}, "sites": [["Ba", "4c", 0.2506, 0.25, 0.1029], ["Zn", "4c", 0.2178, 0.25, 0.8394], ["F", "4c", -0.0167, 0.25, 0.5732], ["F", "4c", 0.0071, 0.25, 0.9455], ["F", "4c", 0.2867, 0.25, 0.3306], ["F", "4c", 0.3947, 0.25, 0.7246]], "relaxed_in": "r²SCAN", "starting_structure": "a calculated one from the Alexandria database"}, "values": {"gap_slope_with_pressure_meV_per_GPa": 25.8, "gap_slope_with_log_volume_eV": -1.41, "least_direct_gap_slope_with_log_volume_eV": -1.11, "hydrostatic_bulk_modulus_GPa": 54.9}, "ground_state": {"method": "r²SCAN", "program": "dft", "energy_above_hull_meV_per_atom": 8, "band_gap_eV": 5.34, "magnetic_order": "none"}, "notes_on_the_results": {"notes": ["With 2% less and more volume (steps of 0.02 in ln V), and the shape and atoms relaxed, the pressure changes by +1.14 and −1.05 GPa, which is a bulk modulus of 54.9 GPa. Each 1% of volume changes a by 0.37%, b by 0.06% and c by 0.57%.", "The r²SCAN gap changes by +29 meV when squeezed and by −28 meV when stretched, so dE/d ln V is −1.41 eV and dE/dP is 25.8 meV per GPa.", "The least direct gap changes by +21 meV when squeezed and by −23 meV when stretched, so its dE/d ln V is −1.11 eV and its dE/dP is 20.3 meV per GPa.", "The remaining notes are on the crystal's structure and ground state.", "The crystal's relaxation moved far from the starting structure.", "Another structure of this formula, a measured one (COD 2104455) in space group Cmc2_1, lies 6 meV per atom below the crystal."]}, "run_times": {"this_property": ["r²SCAN relaxation in a fixed cell, 8 runs (24 atoms, 112 k-points): from 19 s to 50 s (both of those: 4 steps) on 16 vCPUs (Intel Xeon), summing to 4.1 min.", "r²SCAN single point with band energies, 3 runs (24 atoms, 24 k-points, bands at 38 k-points): 10 to 12 s each on 16 vCPUs (Intel Xeon), summing to 33 s.", "Together these used 74 vCPU-minutes."]}}